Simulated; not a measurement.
{"formula": "CsH2PO2", "space_group": "Pnma", "property": "Bader charges", "method": {"name": "r²SCAN, with Bader's analysis of the density", "program": "our DFT code", "known_error": "In our tests on over 100 crystals, our DFT code's and VASP's mean charges of an element differed by 0.01 e in the median, and by about 0.3 e at most, in perchlorates, where our DFT code's match a calculation with all the electrons."}, "notes": ["A Bader charge is not an oxidation state: in a salt it's usually smaller, and in an alloy it also counts how the atoms share the space.", "Our own script averages the atoms' charges, and gives any maximum of the density on a bond between two like atoms of a non-metal or metalloid to those atoms.", "The remaining notes are on the crystal's structure and ground state.", "The gap in r²SCAN is typically 20 to 30% too narrow, by our tests."], "structure": {"cell": {"a": 8.386, "b": 6.719, "c": 7.878}, "sites": [["Cs", "4c", 0.1317, 0.25, 0.1393], ["H", "4c", 0.2456, 0.25, 0.551], ["H", "4c", 0.4833, 0.25, 0.9424], ["P", "4c", 0.1167, 0.25, 0.6693], ["O", "8d", 0.1194, 0.057, 0.766]], "relaxed_in": "r²SCAN", "starting_structure": "a measured one from the Crystallography Open Database"}, "values": {"mean_charges_e": {"Cs": 0.9, "H": -0.6, "P": 3.43, "O": -1.56}, "mean_basin_volumes_Å3": {"Cs": 37.6, "H": 12.5, "P": 5.1, "O": 21.1}}, "ground_state": {"method": "r²SCAN", "program": "our DFT code", "energy_above_hull_meV_per_atom": 41, "magnetic_order": "none"}, "run_times": {"this_property": ["Our DFT code, r²SCAN single point with Bader charges (24 atoms, 96 k-points): 13 s on 16 vCPUs (AMD EPYC)."]}}